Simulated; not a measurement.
{"formula": "SrFe4Sb12", "space_group": "Im-3", "property": "thermal expansion", "method": {"name": "the quasi-harmonic approximation to first order (Grüneisen's relation), by finite displacements in r²SCAN", "program": "The DFT code for the forces and stresses, with our own scripts for the phonons and their sums", "known_error": "In our test of r²SCAN on 24 metals, mostly elements, the mean coefficient near 300 K was typically 10% from the measured one, and nine in ten were within 27%."}, "notes": ["The phonons are frozen waves at one special wavevector, in a supercell of 34 atoms, with the crystal pulled and pushed by up to 0.8%.", "The modes and the stiffness are kept as at 0 K, so above 300 K a real crystal's coefficient usually rises further than these do.", "The full quasi-harmonic approximation, which lets the crystal soften as it swells, is no surer than the first order. Here the full approximation takes each frequency as a straight line in the strain. In our test on seven cubic crystals, a fifth to a third of its rise over the first-order value came from that simplification.", "In our test, a finer set of wavevectors typically moved the Grüneisen parameter of a group of modes by under 0.1, but by up to 0.4, and its mean frequency by up to 6%.", "The listed modes are at the volume of 0 K, and their Grüneisen parameters are for pressure from all sides. A single mode's is less sure than a group's, above all at a low frequency.", "Left out are defects, melting and other changes of phase, and any anharmonicity beyond the modes' shift with strain.", "The spins are held in their order of 0 K at every temperature, so the change of volume as that order is lost, as in Invar, is left out too, as is their heat capacity.", "In our test of r²SCAN on magnetic metals, the mean coefficient was 1% too high for Fe, 18% too high for Co, 19% too low for Ni (against values from memory), and 2.4 times the measured one for Cr, which is near its Néel point.", "A mean coefficient is over the directions, and at one temperature unless a range is named. The bulk moduli are Reuss's bound. Those at 0 and 300 K are the static lattice's at those temperatures' volumes, so they have only the softening that comes from swelling. The modes are grouped by frequency, and their Grüneisen parameters are weighted by heat capacity. Those, the thermal pressures and any compliances are at the volume of 0 K with zero-point motion, and the mean coefficient is the thermal pressure over three times the modulus there.", "The values leave out spin–orbit coupling.", "The remaining notes are on the crystal's structure and ground state.", "r²SCAN puts the magnetic metals Cr, Fe and Co too low in energy beside many of their compounds, so one that has been made can seem unstable, most of all where that element is among its competing phases.", "r²SCAN can give a metal moments that are too large, or that the real one lacks, and can choose the wrong order."], "structure": {"cell": {"a": 9.224}, "sites": [["Sr", "2a", 0, 0, 0], ["Fe", "8c", 0.25, 0.25, 0.25], ["Sb", "24g", 0, 0.1606, 0.3381]], "relaxed_in": "r²SCAN", "starting_structure": "a calculated one from the Materials Project"}, "values": {"mean_linear_expansion_at_300_K_1e-6_per_K": 13.5, "mean_linear_expansion_by_temperature_1e-6_per_K": {"100 K": 9.6, "200 K": 12.7, "300 K": 13.5, "400 K": 13.8, "500 K": 13.9, "700 K": 14.1, "1000 K": 14.2, "1300 K": 14.2}, "mean_linear_expansion_from_300_to_1000_K_1e-6_per_K": 14.0, "fully_quasi_harmonic_expansion_at_300_K_1e-6_per_K": 14.8, "mean_gruneisen_parameter_at_300_K": 1.61, "mean_frequency_by_third_of_the_modes_cm-1": {"lowest": 83, "middle": 132, "highest": 217}, "gruneisen_parameter_by_third_of_the_modes": {"lowest": 1.2, "middle": 1.8, "highest": 1.9}, "part_of_mean_expansion_by_third_of_the_modes_1e-6_per_K": {"lowest": 3.5, "middle": 5.0, "highest": 5.0}, "thermal_pressure_at_300_K_MPa_per_K": 2.8, "zero_point_swelling_percent_of_volume": 0.46, "volume_at_300_K_Å3_per_atom": 23.39, "density_at_300_K_g_per_cm3": 7.4, "static_bulk_modulus_GPa": 71, "bulk_modulus_at_0_K_GPa": 69, "bulk_modulus_at_300_K_GPa": 65, "heat_capacity_at_constant_pressure_at_300_K_J_per_K_mol_atoms": 24.5, "specific_heat_at_300_K_J_per_g_K": 0.235, "electrons_part_of_heat_capacity_J_per_K_mol_atoms": 0.2, "calculated_wavevectors": [{"at": "H", "modes_as_cm-1_and_gruneisen_parameter": [[63, 0.8], [63, 0.8], [63, 0.8], [63, 1.7], [63, 1.7], [63, 1.7], [76, 1.1], [76, 1.1], [76, 1.1], [87, 1.4], [87, 1.4], [87, 1.4], [105, 1.0], [105, 1.0], [105, 1.0], [116, 1.3], [116, 1.3], [116, 1.3], [124, 2.0], [124, 2.0], [124, 2.0], [127, 2.2], [127, 2.2], [130, 1.3], [130, 1.3], [130, 1.3], [133, 2.1], [137, 1.9], [137, 1.9], [137, 1.9], [140, 1.9], [140, 1.9], [141, 1.1], [148, 1.8], [148, 1.8], [152, 1.6], [159, 1.8], [159, 1.8], [159, 1.8], [225, 1.87], [225, 1.87], [225, 1.87], [241, 1.81], [241, 1.97], [241, 1.97], [241, 1.97], [253, 2.03], [253, 2.03], [253, 2.03], [256, 1.93], [256, 1.93]]}]}, "measured": ["The measured bulk modulus is 91 ± 6 GPa, at room temperature, by x-ray diffraction under pressure, on a powder (de Abrantes et al., arXiv:2203.14821, 2022).", "Measured: bulk modulus 91 GPa (filled skutterudite, 300 K, high-pressure synchrotron powder XRD)."], "ground_state": {"method": "r²SCAN", "program": "dft", "energy_above_hull_meV_per_atom": 41, "magnetic_order": "antiferromagnetic"}, "notes_on_the_results": {"notes": ["The wavevectors were chosen by the learned potential PET-OMat, which gives 13.5 × 10⁻⁶/K for the mean coefficient at 300 K, on a structure that the potential relaxed and DFT didn't. In our tests such a set typically missed a denser one's mean coefficient by 1%, and one time in ten by 4%.", "No mode at these wavevectors has a negative Grüneisen parameter.", "In DFT the crystal has no imaginary mode at the wavevectors that were calculated for these numbers, near the volume that zero-point motion gives it. The electrons are smeared by 0.25 eV, which can hide an instability that comes from states near the Fermi level. The crystal is stable throughout the zone in the learned potential PET-OMat, on a structure that the potential relaxed and DFT didn't.", "A separate calculation of its harmonic spectrum, by frozen waves, found no imaginary mode at its own wavevectors."]}, "run_times": {"this_property": ["The learned potential PET-OMat, relaxation, and quasi-harmonic phonons in supercells (17-atom unit cell): 1.8 min on 4 vCPUs (AMD EPYC).", "r²SCAN single point, 16 runs (34 atoms, spin-polarised): from 37 s (54 k-points) to 4.3 min (36 k-points) on 16 vCPUs (Intel Xeon), summing to 28 min.", "Together these used 7.5 vCPU-hours."]}}